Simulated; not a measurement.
{"formula": "LaFeN2", "space_group": "P3_121", "property": "band gap", "method": {"name": "HSE06, without phonons or spin–orbit coupling", "program": "dft", "known_error": "In our tests on 44 magnetic insulators of 3d metals, HSE06 missed the measured gap, mostly an edge of absorption, by 0.7 eV on average, and was usually too wide."}, "notes": ["Whether the gap is direct is judged in the zone of the magnetic cell, which is twice as large as the crystal's primitive cell and folds its bands.", "HSE06 can open a false gap in a magnetic chalcogenide, pnictide or intermetallic compound of V, Cr, Fe, Co or Ni that is really a metal, or make a real gap far too wide: in one of our tests three times the measured one.", "The remaining notes are on the crystal's structure and ground state.", "r²SCAN can choose the wrong magnetic order, or give one to a crystal that really has none."], "values": {"band_gap_eV": 2.49, "gap_type": "indirect", "least_direct_gap_eV": 2.73}, "structure": {"cell": {"a": 5.628, "c": 6.458}, "sites": [["La", "3a", 0.3489, 0, "1/3"], ["Fe", "3b", 0.4182, 0, "5/6"], ["N", "6c", 0.1202, 0.6908, 0.9534]], "relaxed_in": "r²SCAN", "starting_structure": "a calculated one from the Alexandria database"}, "ground_state": {"method": "r²SCAN", "program": "dft", "energy_above_hull_meV_per_atom": 0, "band_gap_eV": 1.33, "magnetic_order": "antiferromagnetic"}, "run_times": {"this_property": ["HSE06 single point with band energies (24 atoms, 36 k-points, bands at 9 k-points, spin-polarised): 2.9 min on 16 vCPUs (AMD EPYC)."]}}